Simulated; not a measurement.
{"formula": "ZnAs", "space_group": "Pbca", "property": "self-trapping of a carrier as a small polaron", "of": {"carrier": "hole"}, "method": {"name": "r²SCAN supercell at one k-point, searched from several distortions in PBEsol, with the carrier's self-interaction avoided by taking its energy from an orbital of the distorted, neutral cell and its forces from a run with a twentieth of it", "program": "VASP 6.6.1, with our DFT code for the permittivities", "known_error": "In 34 cases in oxides and halides, of which only three were free holes, it agreed with measurement on whether a carrier traps itself."}, "notes": ["A starting distortion around a single atom was calculated for As and Zn. The valence-band top is mixed with Zn's 3d levels, which r²SCAN puts too high. That favours a free hole, so a hole that would trap itself may have been missed."], "values": {"trapping_energy_eV": 0.0}, "structure": {"cell": {"a": 5.676, "b": 7.24, "c": 7.563}, "sites": [["Zn", "8c", 0.0361, 0.1149, 0.1333], ["As", "8c", 0.1367, 0.5738, 0.8991]], "relaxed_in": "r²SCAN", "starting_structure": "a measured one from the Crystallography Open Database"}, "ground_state": {"method": "r²SCAN", "program": "our DFT code", "energy_above_hull_meV_per_atom": 23, "magnetic_order": "none"}, "notes_on_the_results": {"notes": ["The supercell has 64 atoms, and its images lie 11.4 Å apart. In that cell, at one mean-value k-point, away from Γ, VASP relaxed four starting distortions with PBEsol, in which none bound the hole, and then the likeliest of them with r²SCAN. In r²SCAN, at that k-point, the undistorted cell's highest filled orbital is 63% on As and 37% on Zn, counting only what lies within spheres about the atoms.", "No self-trapped hole was found. From the likeliest starting structure it spread too far to count as localised in both functionals, even when the forces that it exerts on the atoms were artificially increased. So the trapping energy is given as 0. A large polaron, wider than the cell, isn't ruled out.", "The remaining notes are on the crystal's structure and ground state.", "At its size, the gap in r²SCAN is typically 20 to 40% too narrow, by our tests, and can be under half the real one."]}, "run_times": {"this_property": ["Our DFT code, r²SCAN single point (16 atoms, 36 k-points): 6 s on 4 vCPUs (Intel Xeon 6975P-C).", "Our DFT code, r²SCAN DFPT Γ-point phonons, permittivity and Born charges with their ground state (16 atoms, 72 k-points, 336-point k-mesh for the density and further k-points of its own for the field's response): 9 s on one H100 GPU."]}}